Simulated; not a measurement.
{"formula": "Ti4MnRh5", "space_group": "P4/mmm", "property": "magnetocrystalline anisotropy and orbital moments", "method": {"name": "r²SCAN with spin–orbit coupling, in the projected form, by second variation, summed by tetrahedra", "program": "dft", "known_error": "On 20 ferromagnetic metals in our tests, given their measured structures and orders, it had the measured easy direction for 16 and the anisotropy constant within a factor of two for 10, but another order can reverse its sign. r²SCAN has no unique form for spins that can tilt. On 60 random magnets with small cells, in the DFT code but with smearing, older PAW data and coarser k-meshes, the spin–orbit part in its multicollinear form, which we trust less, differed from the projected form's by a median of 21%, and had the other sign for 6. In the projected form, second variation came within 10% of self-consistent runs for 56 of the 58 of those that had both."}, "notes": ["The anisotropy is for 0 K, and includes the dipolar energy. We haven't tested the orbital moments against measurements.", "An element's sites are numbered as they come in the structure.", "The remaining notes are on the crystal's structure and ground state.", "r²SCAN can give a metal moments that are too large, or that the real one lacks, and can choose the wrong order."], "caution": "The crystal's structure or ground state is in some doubt; see the notes after the results.", "values": {"anisotropy_constant_MJ_per_m3": -0.6, "anisotropy_energy_meV_per_magnetic_atom": -0.55, "easy_plane_at_right_angles_to": "c", "direction_is_clear_of_the_k_point_error": true, "field_that_turns_it_out_of_the_plane_T": 3.8, "spin_magnetisation_T": 0.4, "orbital_moments_μB": {"spins along c": {"Ti1": 0.0, "Mn": 0.012, "Rh2": 0.022}, "spins along a": {"Ti1": 0.003, "Mn": 0.015, "Rh2": 0.019}}}, "structure": {"cell": {"a": 3.129, "c": 14.954}, "sites": [["Ti", "2g", 0, 0, 0.1966], ["Ti", "2g", 0, 0, 0.3999], ["Mn", "1a", 0, 0, 0], ["Rh", "1d", 0.5, 0.5, 0.5], ["Rh", "2h", 0.5, 0.5, 0.1035], ["Rh", "2h", 0.5, 0.5, 0.3001]], "relaxed_in": "r²SCAN", "starting_structure": "a calculated one from the Alexandria database"}, "ground_state": {"method": "r²SCAN", "program": "dft", "energy_above_hull_meV_per_atom": 25, "magnetic_order": "ferromagnetic", "kind_of_order_is_decided_in_this_method": false}, "notes_on_the_results": {"notes": ["Spin–orbit coupling is added to the collinear state by second variation. In r²SCAN the spin moments within atomic spheres are Mn 4.07, Rh2 0.41 μB. The magnetic atoms are taken to be those of Mn.", "The spins lie in the plane at right angles to c. Along c they cost 0.55 meV per magnetic atom more, so K = −0.60 MJ/m³, to within about 0.03 from the k-points and how they are summed.", "In meV per magnetic atom, the energy along a less that along c is made of −0.357 from spin–orbit coupling in second variation with smearing, −0.009 from removing the smearing and −0.182 from the dipolar fields between the atoms (without a sample's shape). Half the change in each element's spin–orbit energy is Ti +0.016, Mn +0.012, Rh −0.376. That splits what two elements cause together equally between them, and would add up to the first part if second order were exact.", "Orbital moments are means over a site's atoms, projected on orthogonalised (Löwdin) atomic orbitals, in second variation, and positive where parallel to the atom's spin.", "As a magnet it has no easy axis, and so no magnetic hardness.", "The dipolar part is summed over the spin density of the run without spin–orbit coupling. It leaves out each atom's field on itself, taking an atom to be all the points that lie nearest to it. With touching spheres as the atoms, it would be −0.183 meV per magnetic atom, in place of −0.182.", "In its projected form, r²SCAN sees the spin density only along the direction that is being tested, so a tilt of the spins away from that direction has no exchange field.", "The finest k-mesh has 2,304 points. The directions' energies are summed on it by tetrahedra, which have no smearing but converge more slowly with the k-mesh. The density, the spin and orbital moments and the elements' shares have a Gaussian smearing of 0.1 eV. The PAW data and the cutoff, of 528 eV, are the defaults of the DFT code.", "The remaining notes are on the crystal's structure and ground state.", "The magnetic order is undecided, since the lowest states are too close to rank with confidence."]}, "run_times": {"this_property": ["r²SCAN single point (10 atoms, 288 k-points, spin-polarised): 41 s on 4 vCPUs (Intel Xeon).", "NumPy and SciPy, dipolar sum over the spin density: 8 s on 4 vCPUs (Intel Xeon).", "r²SCAN single point with force-theorem magnetic anisotropy, continued from the converged state (10 atoms, 288 k-points, 2,304-point k-mesh for the non-self-consistent bands, spin-polarised): 5.2 min on 4 vCPUs (Intel Xeon).", "Together these used 24 vCPU-minutes."]}}